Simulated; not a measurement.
{"material": "VIr₃ on AlGaN₂(10-10)", "family": "contacts to nitride semiconductors", "design": {"semiconductor": "AlGaN2", "face": "(10-10)", "contact": "VIr3"}, "name": "VIr₃ on AlGaN₂(10-10)", "semiconductor": "AlGaN2", "semiconductor_face": "(10-10)", "contact": "VIr3", "contact_structure": "relaxed from COD 1538096", "contact_space_group": "Pm-3m", "spin": "none, so any magnetic order is left out", "terminating_element": null, "segregated_element": null, "method": "Periodic cells of alternating semiconductor and contact, each with two interfaces and its own orientation of the contact, which takes the strain. The learned potential PET-MAD chose each cell's endings and arrangement. Our DFT code then relaxed all but the semiconductor's middle in r²SCAN (PAW, 480 eV). A barrier joins r²SCAN's Fermi level to the bulk's HSE06 band edges through the electrostatic potential in that middle, with spin–orbit coupling in the valence edge. It is the named face's, and the interface energy is the mean of that face's and the opposite one's. The interface energy is against the bulk semiconductor and the strained contact, whose strain energy is the learned potential's, at the chemical potentials given, which are in the middle of any range that is left free, and against the pure element for any added atoms. That with no reservoir has each cell at the potentials that favour it least, of those that the two crystals allow with the difference between the two mixed elements held as given. A relaxation has settled once its forces are under 0.12 eV/Å and the next step promises under 0.03 eV, or once they are under 0.35 eV/Å and two steps have gained under 0.03 eV.", "check_against_measurements": {"summary": "This method failed its comparison with measurements on such contacts. Against published electron barriers of 13 contacts on GaN and AlN, it was 1.16 eV off (root mean square), though studies of n-type and p-type layers differ by more than that among themselves. Within one study, the difference between two contacts was 1.00 eV off, which is worse than the 0.42 eV of predicting none. AlGaN₂, BN, most compounds and interface energies are unchecked. That comparison came before the search was made to favour stoichiometric faces, and a rerun of most of its cases was still worse than predicting none. The calculated gaps of GaN and AlN are 3.15 and 5.61 eV, against a measured 3.43 (Liu et al., MRS Proceedings) and 6.02 (Physical Review B 82, 075208, 2010). So these values are this method's, and aren't known to be a real contact's.", "properties": {}}, "notes": ["with one cell, the barrier is that of the arrangement found, and another search could give a different one", "this face is nonpolar, but the ordered crystal's two sides differ, so the barrier is one side's, and is rough, as the potential's slope in the semiconductor's middle is followed in a straight line to the face", "every interface is clean and at 0 K; the search lets the outer 3 to 4 Å of each crystal mix, which for a reactive metal can take up most or all of the contact, as that may be only 11 Å thick", "the search is short and can miss the lowest arrangement, and the barriers have no image lowering or band bending", "the k-mesh is shifted to leave out the zone's centre, so states at a band's very edge aren't sampled; a negative barrier means that the Fermi level lies in the band, and its size is rough", "VASP supplied the band edges' small steps from the k-mesh to the true extrema, and the spin–orbit shift", "the two mixed elements' chemical potentials differ as the energies of formation of AlN and GaN do, or as nearly as the contact allows", "in choosing the cells, any more or less N than a stoichiometric face has was priced at whichever end of the semiconductor's range of chemical potentials favours it least", "AlGaN₂ is an ordered crystal, which stands for the alloy with equal parts"], "electron_barrier_eV": 2.08, "hole_barrier_eV": 2.1, "hse06_band_gap_eV": 4.18, "interface_energy_J_per_m2": 2.35, "interface_energy_with_no_reservoir_J_per_m2": 2.47, "values_are": "means over the cells", "cells_without_a_result": 0, "barrier_standard_error_eV": 0.27, "barrier_standard_error_is": "from the 0.27 eV by which such a contact's cells usually scatter", "chemical_potentials_against_the_elements_eV": {"Al": -2.6, "Ga": -0.65, "N": -0.65, "V": -1.07, "Ir": -0.36}, "cells": [{"contact_face": "(111)", "contact_strains_percent": [1.1, -5.4], "area_angstrom2": 48.1, "formula": "Al27Ga30Ir34N57V12", "electron_barrier_eV": 2.08, "hole_barrier_eV": 2.1, "interface_energy_J_per_m2": 2.35, "rough_electron_barrier_at_the_opposite_face_eV": 1.67, "k_mesh": [6, 4, 1], "largest_force_eV_per_angstrom": 0.088, "relaxation_settled": true, "thickest_mixed_layer_angstrom": 0.0, "contact_atoms": 46, "contact_atoms_over_3.6_angstrom_from_the_semiconductors": 31, "structure_from_the_learned_potential": {"lattice_angstrom": [[0.0, 5.098, 0.0], [-9.436, 0.0, 0.0], [2.184, -0.736, 39.491]], "species": ["Ir", "V", "V", "Ir", "Ir", "Ir", "Ir", "Ir", "Ir", "Ir", "Ir", "Ir", "V", "V", "Ga", "Ga", "N", "N", "N", "Ga", "N", "N", "Al", "Al", "N", "Al", "Ga", "N", "Ga", "N", "Ga", "N", "N", "Al", "N", "Al", "N", "Al", "N", "N", "N", "Ga", "Ga", "Ga", "Al", "N", "Al", "N", "Al", "N", "Ga", "N", "Ga", "N", "Ga", "N", "Al", "N", "Al", "N", "Al", "N", "Ga", "N", "Ga", "N", "Ga", "N", "Al", "N", "Al", "N", "Al", "N", "Ga", "N", "Ga", "N", "Ga", "N", "Al", "N", "Al", "N", "Al", "N", "Ga", "N", "Ga", "N", "Ga", "N", "Al", "N", "Al", "N", "Al", "N", "Ga", "N", "Ga", "N", "Ga", "N", "Al", "N", "Al", "Al", "N", "N", "N", "Ga", "N", "Ga", "N", "Ga", "N", "Al", "N", "Al", "Al", "N", "N", "N", "N", "Ga", "Ga", "Ga", "V", "Ir", "Ir", "Ir", "V", "Ir", "Ir", "Ir", "Ir", "Ir", "Ir", "Ir", "Ir", "Ir", "V", "V", "V", "V", "Ir", "Ir", "Ir", "Ir", "Ir", "Ir", "V", "V", "Ir", "Ir", "Ir", "Ir", "Ir", "Ir"], "cartesian_positions_angstrom": [[-9.465, 3.215, -17.153], [-7.005, 1.778, -17.014], [-2.43, 4.305, -16.98], [-4.697, 0.498, -17.062], [-2.323, 1.739, -16.851], [-7.07, 4.368, -16.937], [-4.712, 3.025, -16.822], [-9.317, 0.676, -16.528], [-8.102, 2.839, -14.975], [-1.3, 3.313, -14.893], [-5.778, 1.319, -14.848], [-3.78, 4.62, -14.807], [-1.52, 0.543, -14.275], [-8.058, 0.142, -14.25], [-6.172, 3.31, -13.392], [-3.184, 2.642, -13.317], [-6.514, 0.246, -13.206], [-3.028, 0.664, -13.145], [-0.048, 0.505, -13.03], [-9.4, 2.513, -12.979], [-3.142, 3.206, -11.427], [-6.278, 3.226, -11.41], [-3.146, 5.1, -11.37], [-6.304, 5.126, -11.322], [-9.434, 3.185, -11.236], [-0.012, 5.065, -11.238], [-4.715, 2.553, -10.499], [-4.719, 0.59, -10.478], [-7.808, 2.535, -10.426], [-1.598, 0.565, -10.413], [-1.621, 2.523, -10.417], [-7.859, 0.58, -10.412], [-4.716, 3.208, -8.671], [-4.717, 5.105, -8.637], [-1.585, 3.205, -8.622], [-1.587, 5.097, -8.594], [-7.849, 3.208, -8.624], [-7.856, 5.1, -8.592], [-6.28, 0.583, -7.72], [-0.003, 0.577, -7.716], [-3.159, 0.582, -7.716], [0.001, 2.543, -7.718], [-6.275, 2.548, -7.717], [-3.16, 2.546, -7.714], [-6.287, 0.01, -5.895], [-6.288, 3.212, -5.908], [-3.149, 0.009, -5.893], [-3.149, 3.212, -5.907], [-9.436, 0.008, -5.891], [-9.436, 3.211, -5.909], [-7.864, 2.55, -4.994], [-7.864, 0.584, -4.994], [-4.718, 2.55, -4.994], [-4.718, 0.584, -4.994], [-1.573, 2.55, -4.994], [-1.573, 0.584, -4.994], [-4.718, 0.012, -3.178], [-4.718, 3.217, -3.178], [-1.573, 0.012, -3.178], [-1.573, 3.217, -3.178], [-7.864, 0.012, -3.178], [-7.864, 3.217, -3.178], [-6.291, 2.55, -2.27], [-6.291, 0.584, -2.27], [-3.145, 2.55, -2.27], [-3.145, 0.584, -2.27], [-9.436, 2.55, -2.27], [-9.436, 0.584, -2.27], [-3.145, 0.012, -0.454], [-3.145, 3.217, -0.454], [-9.436, 0.012, -0.454], [-9.436, 3.217, -0.454], [-6.291, 0.012, -0.454], [-6.291, 3.217, -0.454], [-4.718, 2.55, 0.454], [-4.718, 0.584, 0.454], [-1.573, 2.55, 0.454], [-1.573, 0.584, 0.454], [-7.864, 2.55, 0.454], [-7.864, 0.584, 0.454], [-1.573, 0.012, 2.27], [-1.573, 3.217, 2.27], [-7.864, 0.012, 2.27], [-7.864, 3.217, 2.27], [-4.718, 0.012, 2.27], [-4.718, 3.217, 2.27], [-3.145, 2.55, 3.178], [-3.145, 0.584, 3.178], [-9.436, 2.55, 3.178], [-9.436, 0.584, 3.178], [-6.291, 2.55, 3.178], [-6.291, 0.584, 3.178], [-9.436, 0.012, 4.994], [-9.436, 3.217, 4.994], [-6.291, 0.012, 4.994], [-6.291, 3.217, 4.994], [-3.145, 0.012, 4.994], [-3.145, 3.217, 4.994], [-1.574, 2.551, 5.883], [-1.574, 0.591, 5.89], [-7.858, 2.553, 5.901], [-7.86, 0.587, 5.91], [-4.722, 2.552, 5.904], [-4.722, 0.585, 5.912], [-1.574, 5.116, 7.693], [-1.575, 3.225, 7.693], [-7.851, 5.111, 7.724], [-4.728, 5.109, 7.728], [-7.843, 3.215, 7.727], [-4.733, 3.213, 7.733], [-0.005, 0.601, 8.596], [-9.439, 2.556, 8.58], [-3.142, 0.598, 8.607], [-3.139, 2.554, 8.595], [-6.291, 0.573, 8.685], [-6.289, 2.54, 8.662], [-9.428, 3.259, 10.365], [0.006, 5.131, 10.398], [-3.144, 3.247, 10.394], [-3.152, 5.122, 10.408], [-6.296, 5.071, 10.513], [-6.285, 3.18, 10.533], [-1.572, 0.744, 11.268], [-7.912, 0.567, 11.316], [-4.68, 0.532, 11.333], [-1.554, 2.783, 11.356], [-7.916, 2.557, 11.383], [-4.668, 2.53, 11.396], [-1.591, 0.834, 13.093], [-4.059, 4.829, 13.316], [-8.456, 4.952, 13.284], [-1.461, 3.602, 13.748], [-6.3, 3.586, 13.777], [-8.598, 2.407, 13.801], [-6.188, 1.113, 13.789], [-3.78, 2.248, 13.755], [-2.417, -0.224, 15.912], [-4.749, 3.598, 15.853], [-7.148, 4.83, 15.828], [-0.048, 0.984, 15.844], [-7.102, 2.275, 15.96], [-2.384, 2.329, 15.934], [-0.023, 3.564, 15.952], [-4.697, 1.025, 15.819], [-3.206, 3.601, 18.021], [-7.977, 1.022, 18.075], [-3.196, 1.056, 18.146], [-7.921, 3.591, 18.141], [-5.542, 2.338, 18.143], [-0.848, 4.858, 18.162], [-5.588, 4.89, 18.038], [-0.836, 2.303, 18.043], [-1.642, 1.028, 20.44], [-6.299, 3.622, 20.327], [-1.698, 3.549, 20.282], [-6.42, 1.035, 20.286], [-4.058, 4.835, 20.256], [-8.821, 2.222, 20.251], [-4.019, 2.29, 20.398], [-8.718, 4.787, 20.468]]}, "structure_relaxed_in_r2scan": {"lattice_angstrom": [[0.0, 5.098, 0.0], [-9.436, 0.0, 0.0], [2.22, -0.685, 39.489]], "species": ["Ir", "V", "V", "Ir", "Ir", "Ir", "Ir", "Ir", "Ir", "Ir", "Ir", "Ir", "V", "V", "Ga", "Ga", "N", "N", "N", "Ga", "N", "N", "Al", "Al", "N", "Al", "Ga", "N", "Ga", "N", "Ga", "N", "N", "Al", "N", "Al", "N", "Al", "N", "N", "N", "Ga", "Ga", "Ga", "Al", "N", "Al", "N", "Al", "N", "Ga", "N", "Ga", "N", "Ga", "N", "Al", "N", "Al", "N", "Al", "N", "Ga", "N", "Ga", "N", "Ga", "N", "Al", "N", "Al", "N", "Al", "N", "Ga", "N", "Ga", "N", "Ga", "N", "Al", "N", "Al", "N", "Al", "N", "Ga", "N", "Ga", "N", "Ga", "N", "Al", "N", "Al", "N", "Al", "N", "Ga", "N", "Ga", "N", "Ga", "N", "Al", "N", "Al", "Al", "N", "N", "N", "Ga", "N", "Ga", "N", "Ga", "N", "Al", "N", "Al", "Al", "N", "N", "N", "N", "Ga", "Ga", "Ga", "V", "Ir", "Ir", "Ir", "V", "Ir", "Ir", "Ir", "Ir", "Ir", "Ir", "Ir", "Ir", "Ir", "V", "V", "V", "V", "Ir", "Ir", "Ir", "Ir", "Ir", "Ir", "V", "V", "Ir", "Ir", "Ir", "Ir", "Ir", "Ir"], "cartesian_positions_angstrom": [[-9.44, 3.066, -17.144], [-7.069, 1.711, -16.972], [-2.449, 4.262, -16.978], [-4.737, 0.462, -17.06], [-2.356, 1.69, -16.837], [-7.101, 4.303, -16.95], [-4.748, 2.986, -16.782], [-9.388, 0.517, -16.509], [-8.103, 2.824, -14.955], [-1.283, 3.36, -14.917], [-5.796, 1.288, -14.847], [-3.786, 4.628, -14.805], [-1.527, 0.614, -14.242], [-8.055, 0.089, -14.226], [-6.128, 3.323, -13.421], [-3.176, 2.682, -13.319], [-6.516, 0.257, -13.208], [-3.03, 0.689, -13.154], [-0.042, 0.552, -13.017], [-9.413, 2.554, -12.977], [-3.131, 3.228, -11.412], [-6.267, 3.238, -11.408], [-3.137, 5.119, -11.373], [-6.306, 5.132, -11.329], [-9.433, 3.209, -11.223], [-0.009, 5.084, -11.234], [-4.709, 2.567, -10.504], [-4.715, 0.604, -10.477], [-7.801, 2.55, -10.438], [-1.595, 0.587, -10.404], [-1.615, 2.541, -10.416], [-7.855, 0.596, -10.405], [-4.712, 3.216, -8.664], [-4.715, 5.113, -8.644], [-1.583, 3.214, -8.61], [-1.585, 5.106, -8.596], [-7.844, 3.216, -8.622], [-7.853, 5.109, -8.596], [-6.276, 0.589, -7.716], [0.0, 0.584, -7.711], [-3.157, 0.589, -7.713], [0.006, 2.548, -7.723], [-6.272, 2.553, -7.72], [-3.158, 2.551, -7.715], [-6.286, 0.01, -5.898], [-6.287, 3.213, -5.906], [-3.149, 0.01, -5.896], [-3.148, 3.214, -5.903], [-9.436, 0.009, -5.894], [-9.435, 3.212, -5.907], [-7.864, 2.55, -4.994], [-7.864, 0.584, -4.994], [-4.718, 2.55, -4.994], [-4.718, 0.584, -4.994], [-1.573, 2.55, -4.994], [-1.573, 0.584, -4.994], [-4.718, 0.012, -3.178], [-4.718, 3.217, -3.178], [-1.573, 0.012, -3.178], [-1.573, 3.217, -3.178], [-7.864, 0.012, -3.178], [-7.864, 3.217, -3.178], [-6.291, 2.55, -2.27], [-6.291, 0.584, -2.27], [-3.145, 2.55, -2.27], [-3.145, 0.584, -2.27], [-9.436, 2.55, -2.27], [-9.436, 0.584, -2.27], [-3.145, 0.012, -0.454], [-3.145, 3.217, -0.454], [-9.436, 0.012, -0.454], [-9.436, 3.217, -0.454], [-6.291, 0.012, -0.454], [-6.291, 3.217, -0.454], [-4.718, 2.55, 0.454], [-4.718, 0.584, 0.454], [-1.573, 2.55, 0.454], [-1.573, 0.584, 0.454], [-7.864, 2.55, 0.454], [-7.864, 0.584, 0.454], [-1.573, 0.012, 2.27], [-1.573, 3.217, 2.27], [-7.864, 0.012, 2.27], [-7.864, 3.217, 2.27], [-4.718, 0.012, 2.27], [-4.718, 3.217, 2.27], [-3.145, 2.55, 3.178], [-3.145, 0.584, 3.178], [-9.436, 2.55, 3.178], [-9.436, 0.584, 3.178], [-6.291, 2.55, 3.178], [-6.291, 0.584, 3.178], [-9.436, 0.012, 4.994], [-9.436, 3.217, 4.994], [-6.291, 0.012, 4.994], [-6.291, 3.217, 4.994], [-3.145, 0.012, 4.994], [-3.145, 3.217, 4.994], [-1.574, 2.551, 5.887], [-1.574, 0.593, 5.886], [-7.858, 2.553, 5.905], [-7.86, 0.589, 5.905], [-4.722, 2.552, 5.908], [-4.722, 0.588, 5.908], [-1.578, 5.118, 7.694], [-1.578, 3.227, 7.69], [-7.854, 5.113, 7.724], [-4.728, 5.111, 7.728], [-7.844, 3.218, 7.725], [-4.734, 3.215, 7.729], [-0.008, 0.607, 8.586], [-9.443, 2.562, 8.588], [-3.145, 0.602, 8.604], [-3.141, 2.559, 8.604], [-6.29, 0.581, 8.672], [-6.29, 2.544, 8.668], [-9.434, 3.266, 10.368], [0.004, 5.141, 10.391], [-3.15, 3.255, 10.393], [-3.164, 5.129, 10.414], [-6.294, 5.087, 10.512], [-6.284, 3.195, 10.522], [-1.576, 0.74, 11.252], [-7.912, 0.594, 11.291], [-4.686, 0.549, 11.34], [-1.562, 2.784, 11.372], [-7.913, 2.58, 11.394], [-4.671, 2.545, 11.419], [-1.594, 0.78, 13.071], [-4.056, 4.85, 13.384], [-8.435, 4.918, 13.279], [-1.503, 3.577, 13.742], [-6.312, 3.589, 13.799], [-8.632, 2.368, 13.802], [-6.21, 1.099, 13.766], [-3.8, 2.273, 13.762], [-2.378, -0.253, 15.95], [-4.712, 3.574, 15.877], [-7.09, 4.83, 15.842], [-0.014, 0.979, 15.895], [-7.084, 2.281, 15.928], [-2.373, 2.294, 15.934], [-0.06, 3.561, 15.878], [-4.704, 1.016, 15.776], [-3.188, 3.592, 18.048], [-7.949, 1.02, 18.083], [-3.186, 1.044, 18.155], [-7.911, 3.589, 18.138], [-5.546, 2.312, 18.142], [-0.834, 4.855, 18.179], [-5.559, 4.863, 18.028], [-0.823, 2.306, 18.042], [-1.647, 1.018, 20.455], [-6.325, 3.578, 20.322], [-1.698, 3.54, 20.291], [-6.422, 1.005, 20.28], [-4.058, 4.823, 20.264], [-8.797, 2.242, 20.263], [-4.029, 2.281, 20.388], [-8.741, 4.804, 20.453]]}}], "notes_on_the_results": {"notes": ["the search could add or remove atoms at the chemical potentials given, as if from a reservoir, and the interface energy includes what that gained; had the two crystals been their only source, with pure elements left over or the alloy's proportions shifted, the same cells would give 2.47 J/m², or less if those elements reacted in turn"]}, "run_times": ["structure search with the learned potential PET-MAD (160 atoms): 883 s on 16 vCPUs (AMD EPYC).", "r²SCAN relaxation in our DFT code (160 atoms): 351 s on 16 vCPUs (Intel Xeon).", "r²SCAN single point in our DFT code (160 atoms): 2,836 s on 16 vCPUs (Intel Xeon)."]}